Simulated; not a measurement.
{"formula": "Mo3Ga", "space_group": "Pm-3n", "property": "relaxed structure and ground state", "method": {"name": "RPBE", "program": "dft", "in_general": "The crystal is relaxed with density functional theory in a plane-wave PAW code, using RPBE, a GGA functional, with spin. DFT starts from a learned potential's guess (PET-MAD or PET-OMat) where that lies near the starting structure, and from the starting structure too where the guess goes far. A few collinear magnetic orders are tried wherever a moment survives, and the relaxation keeps the starting symmetry unless such an order lowers it. All this is at 0 K, for perfectly ordered crystals, without zero-point energy, spin–orbit coupling, a Hubbard U or long-range dispersion forces."}, "structure": {"cell": {"a": 4.99}, "sites": [["Mo", "6c", 0.25, 0, 0.5], ["Ga", "2a", 0, 0, 0]], "relaxed_in": "RPBE", "starting_structure": "a measured one from the Crystallography Open Database", "before_relaxation": {"space_group": "Pm-3n", "cell": {"a": 4.945}, "sites": [["Mo", "6c", 0.25, 0, 0.5], ["Ga", "2a", 0, 0, 0]]}}, "values": {"volume_Å3_per_atom": 15.53, "density_g_per_cm3": 9.56, "formation_energy_eV_per_atom": -0.147, "band_gap_eV": 0.0, "magnetic_order": "none"}, "measured": ["Measured at 300 K: a = 4.945 Å (Routledge et al., Chemistry of Materials, 2021; COD 4003990). The relaxed volume is 2.8% larger."], "notes_on_the_results": {"notes": ["Relaxed Mo₃Ga: space group Pm-3n, 8 atoms in the primitive cell, 15.53 Å³ per atom, 9.56 g/cm³", "Neighbours: Mo has 10 Mo (2 at 2.49 and 8 at 3.06 Å) and 4 Ga at 2.79 Å. Ga has 12 Mo at 2.79 Å [icosahedron].", "Formation energy: −0.147 eV per atom, from bcc Mo (space group Im-3m) and α-Ga (space group Cmce).", "Magnetism: no moments. No lower state came from starting with parallel spins.", "Band gap (RPBE): none, so it is a metal. The density of states at the Fermi level, averaged over about 0.1 eV, is 0.49 per eV per atom."]}, "run_times": {"this_calculation": ["RPBE single point, 5 runs (8 atoms): from 3 s (256 k-points, light settings) to 5 s (686 k-points) on 4 vCPUs (AMD EPYC), summing to 20 s.", "RPBE relaxation (8 atoms, 500 k-points, 5 steps): 6 s on 4 vCPUs (AMD EPYC).", "RPBE single point with band energies (8 atoms, 500 k-points, bands at 100 k-points): 7 s on 4 vCPUs (AMD EPYC).", "Together these used 2.2 vCPU-minutes."]}}